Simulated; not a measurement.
{"material": "amorphous SiO₂/largely crystalline HfO₂ with an oxide layer of 75% Ba and 25% Ca", "family": "dipole layers between amorphous silica and largely crystalline hafnia", "design": {"dopant": "Ca", "codopant": "Ba", "share": 75}, "added_cations_1e14_per_cm2": {"Ba": 5.44, "Ca": 1.81}, "method": "Learned potentials made this structure. NEP89 quenched the two films, and PET-MAD relaxed them, and then, with every mass set to 25 u, melted the middle of the stack at 5000 K, held it at 3200 K for 4.5 ps, cooled it to 1400 K in 9 ps and then to 100 K, and relaxed it. r²SCAN at 500 eV (PAW, Γ point, dipole correction) then relaxed it for up to 12 steps, towards 0.12 eV/Å. Atoms tagged 0 stayed where the potentials put them, and those tagged 2 moved as one body. The undoped stacks' and crystalline oxides' values were calculated beforehand in the DFT code, with the same PAW files. A threshold shift is the vacuum step of a blank, which is the same stack with a layer of HfO₂, less this stack's.", "check_against_measurements": "This method missed its check: for six elements, differences between mean shifts were 0.32 V off, where 0.25 was allowed and predicting no change gives 0.44. That supports a large change's direction, and not its size. The other quantities are unchecked. No measured shift was compared for Ba. No measured shift was compared for Ca.", "limits": "There is no silicon channel, gate metal or fixed charge, and the layer was put at the interface by hand. The potentials have no explicit long-range electrostatics. PET-MAD's energies favour large dipoles more than r²SCAN's do, so it probably exaggerates differences between layers. The slab's free faces can set its gap. The melt's height is fixed by an assumed volume for each oxide, which the added thickness mostly repeats.", "note": "This is one small glass. Its step scatters from glass to glass by 0.6 to 1.2 V, depending on the layer, so only the mean of many is a prediction. A state's shares are as the DFT code divides it among the atoms, and another division would give other shares.", "zero_of_the_shifts": "The blank only adds HfO₂ to HfO₂, which should shift nothing, yet its vacuum step lies 0.26 ± 0.05 V from that of the stack with no layer, for an unknown cause. So the zero of these shifts is unsure by about that much, and those from the blank were mostly more negative than the measured ones.", "threshold_shift_of_all_cells_V": {"mean": -1.33, "standard_error": 0.085, "cells": 128, "mean_from_the_stack_with_no_layer": -1.065}, "r2SCAN": {"vacuum_step_hafnia_less_silica_eV": 0.203, "slab_gap_eV": 3.867, "highest_filled_state_shares": {"O": 0.95, "Si": 0.0, "Hf": 0.05, "Ba": 0.0, "Ca": 0.0}, "lowest_empty_state_shares": {"O": 0.72, "Si": 0.24, "Hf": 0.01, "Ba": 0.03, "Ca": 0.01}, "threshold_shift_V": -1.82, "largest_force_left_eV_per_angstrom": 0.088, "dopants": {"Ba": {"effective_coordination_number": 5.52, "oxygen_bond_angstrom": 2.7, "share_of_its_oxygens_on_Si": 0.38, "share_of_its_oxygens_on_Hf": 0.69}, "Ca": {"effective_coordination_number": 5.99, "oxygen_bond_angstrom": 2.423, "share_of_its_oxygens_on_Si": 0.33, "share_of_its_oxygens_on_Hf": 0.67}}, "Si_O_Si_bridges": 45, "oxygens_on_one_Si": 6, "O_O_bonds": 0}, "structure_from_the_learned_potentials": {"cell_angstrom": [10.5, 10.5, 29.0], "elements": "O O O O Si O Si O O O O O Si O O Si Si Si O Si Si O O O Si O Si O O Si O O O Si O O O O O Si Si O O Si O O O O O Si Si O O O O O O Si Si O Si O O O Si Si O O Si O O Si O O Hf Hf O O O O O O O O O Hf Hf O Hf O Hf Hf Hf Hf O O Hf O Hf O O O O O O O O Hf Hf O Hf Hf Hf O O O Hf O O O O O O Hf O Hf O O O O O O Hf Hf O O O Hf O O O O Hf Hf Ba O O Ba O O O O O Ba O Ca Ba Ca Ba Ba", "tags": "1011000011011110101110010000111011011111000100010111010000001110010100101121121211222112121112222122121112122222112222212112111112122121111222121111111111111111", "positions_angstrom": [[2.718, 7.132, 10.626], [8.443, 6.073, 7.747], [6.266, 4.169, 11.937], [5.721, 9.495, 11.879], [9.724, 2.888, 8.228], [2.887, 0.908, 7.933], [4.263, 3.494, 6.901], [10.034, 6.24, 5.737], [0.299, 10.003, 14.07], [2.332, 1.081, 13.475], [4.219, 4.968, 6.234], [9.488, 6.478, 10.389], [3.53, 1.803, 9.187], [4.734, 5.41, 10.122], [0.429, 3.458, 11.311], [7.697, 0.242, 5.758], [1.211, 0.11, 12.906], [8.454, 5.959, 6.114], [6.535, 9.792, 9.599], [2.033, 3.725, 10.958], [6.14, 5.438, 10.882], [3.634, 6.554, 8.096], [2.22, 6.694, 5.931], [0.128, 0.881, 11.827], [1.938, 1.7, 6.846], [7.77, 4.581, 5.524], [6.352, 8.117, 6.018], [4.83, 7.526, 5.874], [7.39, 5.183, 9.874], [5.178, 9.994, 10.391], [8.6, 2.623, 12.006], [3.028, 2.708, 6.145], [8.918, 8.89, 9.006], [8.874, 5.534, 9.216], [8.655, 2.882, 7.041], [9.452, 1.966, 9.58], [5.994, 6.793, 11.81], [2.67, 4.176, 12.343], [2.067, 9.363, 12.144], [9.924, 2.165, 11.137], [7.491, 9.409, 8.401], [9.236, 10.458, 5.315], [0.541, 7.594, 7.832], [2.376, 8.712, 10.707], [6.641, 9.567, 5.286], [3.904, 3.24, 8.493], [10.012, 4.357, 8.863], [3.766, 9.301, 10.059], [6.643, 8.289, 7.601], [3.31, 6.004, 9.604], [7.706, 3.834, 12.716], [5.464, 10.344, 17.808], [7.672, 0.173, 7.392], [1.038, 9.105, 9.884], [0.144, 10.117, 7.599], [0.609, 8.67, 5.431], [5.844, 3.1, 6.73], [0.024, 8.908, 8.68], [0.727, 7.261, 6.232], [7.322, 1.73, 5.206], [9.254, 6.671, 12.033], [2.535, 2.251, 10.392], [2.213, 4.818, 9.759], [1.306, 0.767, 5.674], [0.179, 10.134, 5.969], [6.571, 8.165, 12.558], [0.671, 2.4, 7.647], [8.184, 7.932, 12.269], [3.73, 6.478, 6.498], [7.495, 7.1, 5.472], [4.769, 1.073, 10.032], [7.357, 3.101, 6.112], [9.987, 3.568, 18.048], [10.074, 1.958, 20.176], [7.368, 7.206, 23.366], [0.754, 3.699, 19.646], [7.091, 5.171, 19.101], [8.516, 1.956, 23.794], [5.018, 3.39, 17.775], [8.842, 3.707, 21.981], [7.238, 2.291, 19.637], [5.076, 9.008, 20.07], [3.266, 5.452, 23.791], [0.868, 3.703, 21.788], [0.829, 8.955, 23.746], [1.033, 0.435, 19.559], [8.773, 1.925, 18.447], [8.517, 8.954, 23.794], [5.793, 3.693, 19.594], [6.116, 3.708, 21.781], [5.974, 9.531, 15.88], [5.988, 3.122, 15.975], [0.833, 7.118, 19.452], [7.368, 3.706, 23.367], [3.272, 8.959, 23.79], [6.075, 8.957, 23.735], [4.708, 8.958, 22.261], [0.728, 2.973, 15.354], [9.959, 8.956, 22.272], [3.271, 1.956, 23.79], [10.315, 5.516, 20.191], [3.587, 3.706, 21.973], [4.307, 2.981, 14.969], [10.477, 8.982, 19.989], [10.406, 7.569, 17.727], [3.592, 7.207, 21.981], [6.048, 0.744, 15.045], [4.707, 1.958, 22.26], [7.371, 0.205, 23.367], [0.827, 1.958, 23.749], [9.959, 1.957, 22.273], [2.121, 3.705, 23.371], [6.084, 0.396, 19.656], [2.353, 5.503, 15.767], [8.84, 7.209, 21.976], [6.071, 5.457, 23.738], [2.121, 7.206, 23.371], [6.118, 7.205, 21.779], [0.87, 7.209, 21.787], [7.753, 2.304, 16.804], [3.591, 0.209, 21.974], [1.683, 4.982, 18.417], [2.446, 10.117, 18.475], [2.126, 0.206, 23.372], [7.944, 9.149, 16.471], [3.951, 8.837, 18.214], [10.232, 0.422, 17.928], [5.331, 7.258, 17.932], [4.809, 1.884, 20.182], [0.823, 5.46, 23.739], [1.941, 2.173, 19.144], [8.513, 5.459, 23.79], [4.705, 5.456, 22.263], [0.743, 4.506, 16.549], [6.075, 1.959, 23.734], [5.95, 5.055, 15.802], [4.748, 5.419, 20.143], [6.252, 6.914, 19.66], [2.691, 7.386, 18.857], [8.844, 0.206, 21.981], [0.87, 0.205, 21.791], [6.119, 0.205, 21.781], [9.043, 9.094, 18.198], [9.955, 5.459, 22.266], [8.904, 1.116, 14.824], [6.222, 8.268, 14.116], [7.978, 0.042, 19.109], [4.604, 1.758, 12.898], [4.008, 8.965, 16.165], [7.916, 7.794, 19.12], [7.332, 3.254, 14.14], [10.062, 5.579, 15.479], [8.578, 5.215, 12.592], [7.946, 6.129, 16.792], [0.127, 6.754, 12.807], [3.786, 5.512, 17.697], [2.664, 1.381, 16.259], [0.572, 4.548, 13.53], [0.954, 7.807, 15.203], [4.259, 5.537, 14.065]]}, "structure_after_r2SCAN": {"cell_angstrom": [10.5, 10.5, 29.0], "elements": "O O O O Si O Si O O O O O Si O O Si Si Si O Si Si O O O Si O Si O O Si O O O Si O O O O O Si Si O O Si O O O O O Si Si O O O O O O Si Si O Si O O O Si Si O O Si O O Si O O Hf Hf O O O O O O O O O Hf Hf O Hf O Hf Hf Hf Hf O O Hf O Hf O O O O O O O O Hf Hf O Hf Hf Hf O O O Hf O O O O O O Hf O Hf O O O O O O Hf Hf O O O Hf O O O O Hf Hf Ba O O Ba O O O O O Ba O Ca Ba Ca Ba Ba", "tags": "1011000011011110101110010000111011011111000100010111010000001110010100101121121211222112121112222122121112122222112222212112111112122121111222121111111111111111", "positions_angstrom": [[2.712, 7.136, 10.632], [8.443, 6.073, 7.747], [6.251, 4.235, 11.876], [5.716, 9.53, 11.847], [9.724, 2.888, 8.228], [2.887, 0.908, 7.933], [4.263, 3.494, 6.901], [10.034, 6.24, 5.737], [0.41, 10.241, 14.132], [2.366, 1.248, 13.193], [4.219, 4.968, 6.234], [9.446, 6.528, 10.34], [3.516, 1.808, 9.177], [4.695, 5.377, 10.083], [0.406, 3.472, 11.261], [7.697, 0.242, 5.758], [1.218, 0.222, 12.84], [8.454, 5.959, 6.114], [6.504, 9.802, 9.567], [1.996, 3.743, 10.885], [6.121, 5.462, 10.796], [3.634, 6.554, 8.096], [2.22, 6.694, 5.931], [0.052, 0.883, 11.777], [1.938, 1.7, 6.846], [7.77, 4.581, 5.524], [6.352, 8.117, 6.018], [4.83, 7.526, 5.874], [7.37, 5.16, 9.803], [5.156, 10.008, 10.376], [8.557, 2.696, 11.95], [3.028, 2.708, 6.145], [8.916, 8.897, 8.996], [8.868, 5.528, 9.208], [8.655, 2.882, 7.041], [9.418, 1.966, 9.557], [5.996, 6.868, 11.625], [2.66, 4.273, 12.217], [2.009, 9.374, 12.157], [9.883, 2.196, 11.116], [7.491, 9.409, 8.401], [9.236, 10.458, 5.315], [0.541, 7.594, 7.832], [2.353, 8.718, 10.732], [6.641, 9.567, 5.286], [3.904, 3.24, 8.493], [10.012, 4.357, 8.863], [3.736, 9.318, 10.075], [6.643, 8.289, 7.601], [3.277, 6.003, 9.594], [7.69, 3.925, 12.663], [5.222, 10.612, 17.517], [7.672, 0.173, 7.392], [1.035, 9.106, 9.876], [0.144, 10.117, 7.599], [0.609, 8.67, 5.431], [5.844, 3.1, 6.73], [0.024, 8.908, 8.68], [0.727, 7.261, 6.232], [7.322, 1.73, 5.206], [9.234, 6.754, 11.986], [2.493, 2.266, 10.338], [2.16, 4.831, 9.666], [1.306, 0.767, 5.674], [0.179, 10.134, 5.969], [6.531, 8.184, 12.493], [0.671, 2.4, 7.647], [8.154, 8.0, 12.242], [3.73, 6.478, 6.498], [7.495, 7.1, 5.472], [4.755, 1.079, 9.989], [7.357, 3.101, 6.112], [9.72, 3.838, 17.801], [9.84, 2.25, 19.926], [7.118, 7.512, 23.105], [0.492, 3.994, 19.409], [6.852, 5.473, 18.835], [8.266, 2.262, 23.533], [4.795, 3.731, 17.556], [8.592, 4.014, 21.72], [6.992, 2.576, 19.41], [4.813, 9.303, 19.801], [3.015, 5.759, 23.53], [0.618, 4.01, 21.527], [0.579, 9.262, 23.486], [0.81, 0.738, 19.306], [8.528, 2.18, 18.244], [8.267, 9.26, 23.533], [5.576, 4.002, 19.375], [5.866, 4.014, 21.52], [5.77, 9.605, 15.686], [5.844, 3.426, 15.842], [0.598, 7.401, 19.222], [7.118, 4.012, 23.106], [3.021, 9.266, 23.529], [5.825, 9.264, 23.474], [4.457, 9.264, 22.0], [0.521, 3.108, 15.133], [9.709, 9.263, 22.011], [3.02, 2.263, 23.529], [10.055, 5.813, 19.924], [3.337, 4.012, 21.712], [4.255, 3.123, 14.774], [10.242, 9.281, 19.745], [10.181, 7.864, 17.503], [3.342, 7.513, 21.72], [5.98, 0.653, 14.643], [4.457, 2.264, 21.999], [7.121, 0.511, 23.106], [0.576, 2.264, 23.488], [9.709, 2.264, 22.012], [1.871, 4.011, 23.11], [5.813, 0.693, 19.391], [2.19, 5.584, 15.491], [8.59, 7.516, 21.715], [5.82, 5.763, 23.477], [1.871, 7.512, 23.11], [5.868, 7.511, 21.518], [0.62, 7.515, 21.526], [7.5, 2.435, 16.602], [3.34, 0.515, 21.713], [1.432, 5.276, 18.18], [2.199, 10.398, 18.212], [1.875, 0.512, 23.111], [7.744, 9.334, 16.279], [3.702, 9.116, 17.964], [9.984, 0.698, 17.688], [5.13, 7.578, 17.645], [4.556, 2.188, 19.913], [0.573, 5.767, 23.478], [1.68, 2.476, 18.867], [8.263, 5.765, 23.529], [4.454, 5.762, 22.002], [0.547, 4.641, 16.345], [5.825, 2.265, 23.473], [5.847, 5.321, 15.556], [4.502, 5.73, 19.874], [6.015, 7.216, 19.401], [2.442, 7.66, 18.552], [8.593, 0.512, 21.72], [0.619, 0.511, 21.53], [5.868, 0.512, 21.52], [8.821, 9.374, 18.013], [9.705, 5.766, 22.005], [8.764, 1.173, 14.737], [6.084, 8.171, 14.025], [7.713, 0.318, 18.879], [4.704, 1.894, 12.753], [3.719, 9.174, 15.907], [7.699, 8.069, 18.923], [7.27, 3.366, 14.07], [9.934, 5.771, 15.302], [8.563, 5.299, 12.518], [7.826, 6.441, 16.564], [0.125, 6.887, 12.705], [3.552, 5.784, 17.512], [2.477, 1.504, 15.923], [0.623, 4.709, 13.422], [0.972, 7.98, 15.162], [4.155, 5.755, 13.849]]}, "run_times": ["melt and quench of 2 cells with the learned potential PET-MAD, 64 runs (160 atoms): 2,040 to 4,809 s each on 4 vCPUs (AMD EPYC, Intel Xeon).", "r²SCAN relaxation, 128 runs (160 atoms): 93 to 1,182 s each on 16 vCPUs (AMD EPYC, Intel Xeon).", "HSE06 single point, 4 runs (160 atoms): 399 to 710 s each on 16 vCPUs (AMD EPYC, Intel Xeon)."]}